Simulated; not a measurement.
{"formula": "Nb12CuAl3", "space_group": "Pmmm", "property": "plasma frequency and Fermi velocity", "method": {"name": "r²SCAN", "program": "The DFT code and BoltzTraP2 26.3.1", "known_error": "In our tests on 28 metals, its plasma frequencies missed the measured ones by 13% in the median and were mostly too high, most of all in the magnets Fe and FeSn, at 1.7 and 2.6 times the measured."}, "notes": ["BoltzTraP2 interpolated the bands from 16913 irreducible k-points. The sums over the Fermi surface are at 300 K, without spin–orbit coupling. The plasma frequency is Drude's, unscreened. All electrons are taken to have one mean free path λ, which isn't calculated. Correlations that make electrons heavier are left out."], "structure": {"cell": {"a": 5.161, "b": 5.173, "c": 10.315}, "sites": [["Nb", "2m", 0, 0.2558, 0], ["Nb", "2n", 0, 0.2446, 0.5], ["Nb", "2s", 0.5, 0, 0.1207], ["Nb", "2s", 0.5, 0, 0.3713], ["Nb", "4x", 0.248, 0.5, 0.2466], ["Cu", "1f", 0.5, 0.5, 0], ["Al", "1h", 0.5, 0.5, 0.5], ["Al", "2q", 0, 0, 0.2509]], "relaxed_in": "r²SCAN", "starting_structure": "a calculated one from the Alexandria database"}, "values": {"plasma_frequency_eV": 3.09, "rms_fermi_velocity_1e5_m_per_s": 2.39, "resistivity_times_mean_free_path_1e-16_ohm_m2": 13.5, "lowest_plasma_frequency_eV": 2.97, "highest_plasma_frequency_eV": 3.16, "resistivity_times_mean_free_path_along_best_axis_1e-16_ohm_m2": 12.7, "resistivity_times_mean_free_path_along_worst_axis_1e-16_ohm_m2": 14.6}, "ground_state": {"method": "r²SCAN", "program": "dft", "energy_above_hull_meV_per_atom": 49, "magnetic_order": "none"}, "notes_on_the_results": {"notes": ["The plasma frequency is 3.16 eV along b, 3.14 along a and 2.97 along c, with a root mean square of 3.09. On their own k-mesh, these sums have 1.10 states per eV and atom at the Fermi level.", "The resistivity times λ is 12.7 × 10⁻¹⁶ Ω m² along b, 13.2 along a and 14.6 along c, with a harmonic mean of 13.5."]}, "run_times": {"this_property": ["r²SCAN single point with band energies, 38 runs (16 atoms, 180 k-points): from 16 s (bands at 64 k-points) to 98 s (bands at 939 k-points) on 16 vCPUs, summing to 26 min.", "BoltzTraP2, band interpolation and Boltzmann transport, 5 runs (16 atoms, 13 bands): from 4 s (64 irreducible k-points) to 36 s (2,347 irreducible k-points) on 4 vCPUs (AMD EPYC), summing to 59 s.", "BoltzTraP2, band interpolation and Boltzmann transport, 2 runs (16 atoms, 13 bands): 2.1 min (6,156 irreducible k-points) and 22 min (16,913 irreducible k-points) on 32 vCPUs.", "Together these used 20 vCPU-hours."]}}